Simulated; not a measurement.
{"formula": "Cd3(SeO3)2(SeO4)", "space_group": "P2_1", "property": "band gap", "method": {"name": "HSE06, without phonons or spin–orbit coupling, but for the values that name the coupling", "program": "dft", "known_error": "In our tests on crystals other than halides to which it gave 4 to 6 eV, HSE06 missed 14 measured band gaps by 0.4 eV on average, nearly always too narrow, and 28 edges of absorption by as much, either way."}, "notes": ["Coordinates of k are in the reciprocal axes of the conventional cell."], "values": {"band_gap_eV": 4.97, "gap_type": "indirect", "valence_top_at": "zone-boundary point k = (0, 0, 0.5)", "conduction_bottom_at": "Γ", "least_direct_gap_eV": 5.0, "least_direct_gap_at": "Γ", "band_gap_with_spin_orbit_eV": 4.97}, "measured": ["Measured: band gap 4.39 eV (298 K, UV-vis diffuse reflectance)."], "structure": {"cell": {"a": 8.356, "b": 5.381, "c": 10.809, "beta": 108.68}, "sites": [["Cd", "2a", 0.006, 0, 0.3739], ["Cd", "2a", 0.0297, 0.0134, 0.8859], ["Cd", "2a", 0.3631, 0.978, 0.6989], ["Se", "2a", 0.2515, 0.4746, 0.4544], ["Se", "2a", 0.2716, 0.5366, 0.9288], ["Se", "2a", 0.3463, 0.9924, 0.2174], ["O", "2a", 0.0874, 0.3858, 0.3218], ["O", "2a", 0.117, 0.6407, 0.9884], ["O", "2a", 0.1595, 0.7063, 0.5209], ["O", "2a", 0.1596, 0.3269, 0.8123], ["O", "2a", 0.2128, 0.8503, 0.2771], ["O", "2a", 0.2201, 0.2369, 0.5498], ["O", "2a", 0.2503, 0.1548, 0.0868], ["O", "2a", 0.2588, 0.7914, 0.8327], ["O", "2a", 0.4627, 0.1841, 0.3321], ["O", "2a", 0.4713, 0.7843, 0.1829]], "relaxed_in": "r²SCAN", "starting_structure": "a measured one from the Crystallography Open Database"}, "ground_state": {"method": "r²SCAN", "program": "dft", "energy_above_hull_meV_per_atom": 0, "band_gap_eV": 3.93, "magnetic_order": "none"}, "notes_on_the_results": {"notes": ["Spin–orbit coupling doesn't change the gap in r²SCAN on this structure, and so is taken not to change HSE06's."]}, "run_times": {"this_property": ["HSE06 single point with band energies (32 atoms, 12 k-points, bands at 6 k-points): 50 s on 16 vCPUs (AMD EPYC).", "r²SCAN+SOC single point with band energies (32 atoms, 24 k-points, with a search for the band edges over many further k-points): 3.0 min on 16 vCPUs (AMD EPYC).", "Together these used 62 vCPU-minutes.", "Of these, the runs added for a study of the band edges with spin–orbit coupling (methods run: r²SCAN+SOC) used 48 vCPU-minutes.", "A calculation may also rest on runs that weren't added for it."]}}